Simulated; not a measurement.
{"formula": "Si", "crystal": "Si", "space_group": "Fd-3m", "property": "how much a point defect lowers the lattice thermal conductivity", "of": {"defect": "Cr on Si's site", "site": "8a (0.125, 0.125, 0.125)", "charge": -1, "unpaired_electrons": 3, "masses_amu": {"Cr": 52.0, "Si": 28.1}, "1e20_per_cm3_as_percent_of_the_atoms": 0.2}, "method": {"programs": "VASP 6.6.1, with our own scripts for the relaxations and force constants", "steps": ["The defect's spin and starting structure were taken from a separate search of ours in VASP, among several structures. By that search's energies in r²SCAN, set against HSE06's band edges, this is its stable charge for Fermi levels from 1.06 to 1.14 eV above the valence-band top, in a gap of 1.14 eV.", "The aim was to relax it in r²SCAN in supercells of 64 and 216 sites, and in HSE06 and PBEsol in 64, in a uniform background charge, and to take its force constants from moving the nearby atoms by ±0.02 Å, for its scattering of phonons. The runs have a cutoff of 420 eV and one k-point, away from Γ, but for r²SCAN's relaxation in the small supercell, which has 4 symmetric ones."], "sites_in_the_supercells": {"small": 64, "large": 216}}, "no_result": "Its relaxation in r²SCAN, in the large supercell, hadn't come to rest after 94 steps.", "structure": {"host": {"cell_in_Å": {"r²SCAN": {"a": 5.44}, "HSE06": {"a": 5.432}, "PBEsol": {"a": 5.436}}, "sites_in_r²SCAN": [["Si", "8a", 0.125, 0.125, 0.125]], "origin_choice": 2, "starting_structure": "a measured one from the Crystallography Open Database"}}, "notes": ["VASP prints its BRMIX warning once in a charged cell's first, rough run, since that starts from neutral atoms' density. That one is harmless."], "run_times": ["r²SCAN relaxation in VASP, 32 runs (64 to 216 atoms): 997 to 19,835 s each on 32 vCPUs (AMD EPYC, Intel Xeon).", "r²SCAN relaxation in VASP (64 atoms): 253 s on 16 vCPUs (Intel Xeon).", "r²SCAN force constants in VASP (64 atoms): 1,453 s on 16 vCPUs (AMD EPYC).", "the change in the force constants, and the supercell's stability, 3 runs: 1 to 2 s each on 4 vCPUs (AMD EPYC, Intel Xeon).", "r²SCAN force constants in VASP, 3 runs (216 atoms): 8,260 to 16,095 s each on 32 vCPUs (AMD EPYC, Intel Xeon).", "HSE06 relaxation in VASP (64 atoms): 998 s on 16 vCPUs (AMD EPYC).", "HSE06 single point, with the orbitals' phases, in VASP (64 atoms): 450 s on 16 vCPUs (Intel Xeon).", "HSE06 force constants in VASP, 3 runs (64 atoms): 1,466 to 1,844 s each on 16 vCPUs (AMD EPYC, Intel Xeon).", "PBEsol relaxation in VASP (64 atoms): 126 s on 16 vCPUs (AMD EPYC).", "PBEsol force constants in VASP (64 atoms): 415 s on 16 vCPUs (Intel Xeon)."]}